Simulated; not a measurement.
{"formula": "Mg2Pt3Au3", "space_group": "Pmmm", "property": "orbital make-up of the electronic states", "method": {"name": "r²SCAN, with Löwdin's projections of the states", "program": "our DFT code", "known_error": "In our tests on 61 crystals, our DFT code and VASP agreed within 0.05 eV on a centre and 1 point on a share nine times in ten, but another choice of orbitals often changes a share by 10 to 60% of itself, and typically moves a centre by 0.1 eV, or by 0.3 for an early metal's d and 0.7 for a metal's p."}, "notes": ["Our DFT code projects the states on free atoms' orbitals, made orthogonal by Löwdin's method, and our own script averages over energy, so counts and shares are approximate.", "A shell's centre is the mean energy of the middle 80% of its filled states, over all its element's atoms, and its marks are the means around their 10% and 90% points. Its count includes its share of the bonds, so a formally empty shell has one too.", "Energies are from the Fermi level, and states are counted down to −12 eV. A shell may have gaps between its marks, so its centre is a mean and needn't be a level. Weight in a distant band can pull a mark far out, and the centre too.", "Densities of states are of both spins, and are converged to about 5%, except beside narrow peaks and in dips. Those at the Fermi level are averaged over about 0.1 eV, so beside a steep edge they take in its tail.", "These states are calculated without spin–orbit coupling, which would split Au 5d and Pt 5d."], "caution": "Some of these results are doubtful; see the notes after them.", "values": {"filled_shells": {"Pt 5d": {"electrons_per_atom": 9.3, "centre_eV": -2.72, "lower_mark_eV": -5.4, "upper_mark_eV": -0.9}, "Au 5d": {"electrons_per_atom": 9.7, "centre_eV": -4.6, "lower_mark_eV": -6.2, "upper_mark_eV": -2.1}}, "states_at_the_fermi_level_per_eV_per_atom": 0.26, "mean_states_per_eV_per_atom_in_ranges_from_the_fermi_level": {"−1.5 to 0 eV": 0.75, "−0.3 to 0 eV": 0.42, "0 to 0.3 eV": 0.23, "0 to 1.5 eV": 0.2}, "shares_at_the_fermi_level_percent": {"Pt 5d": 49, "Au 5d": 10, "the rest": 41}, "states_at_the_fermi_level_per_eV_per_atom_of_its_element": {"Pt 5d": 0.34, "Au 5d": 0.071}}, "structure": {"cell": {"a": 3.988, "b": 4.009, "c": 8.046}, "sites": [["Mg", "2q", 0, 0, 0.2411], ["Pt", "1b", 0.5, 0, 0], ["Pt", "2t", 0.5, 0.5, 0.2481], ["Au", "1d", 0.5, 0, 0.5], ["Au", "1e", 0, 0.5, 0], ["Au", "1g", 0, 0.5, 0.5]], "relaxed_in": "r²SCAN", "starting_structure": "a calculated one from the Alexandria database"}, "ground_state": {"method": "r²SCAN", "program": "our DFT code", "energy_above_hull_meV_per_atom": 5, "magnetic_order": "none"}, "notes_on_the_results": {"notes": ["Within 1.5 eV of the Fermi level the density of states, per eV and atom and averaged over about 0.1 eV, is highest (1.08) at the lower end of that range. Within 1.5 eV of the Fermi level it is lowest (0.13) at +0.65 eV.", "The rest of the states lies in shells that aren't named, such as most elements' outer s, or in no orbital, as between the atoms. At the Fermi level it is so large that the named shells are a poor description. Most metals' empty p shells aren't projected on, so their neighbours' counts and shares take in part of that weight."]}, "run_times": {"this_property": ["Our DFT code, r²SCAN single point with density of states (8 atoms, 405 k-points, 2,176-point k-mesh for the density of states): 20 s on 16 vCPUs (AMD EPYC)."]}}